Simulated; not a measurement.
{"formula": "MnNb3Se8", "space_group": "P-6m2", "property": "magnetic ground state among collinear orders", "method": {"name": "r²SCAN+rVV10", "program": "dft", "known_error": "On metals of V to Ni other than oxides and halides in our tests, it told rightly whether a magnet has a net moment or is an antiferromagnet in 82 of 96, made strong magnets' net moments 14% too large on average, and gave moments to 13 of 22 that have no magnetic order. Its competing phases and elements may have used any of our builds. Put on one zero, their energies agreed within 0.13 meV per atom in nine of ten, but about one magnetic run in fifty ended in another state."}, "notes": ["The moments are spins alone, and a site's is that within a sphere whose radius is about 0.4 of its atom's shortest bond.", "A label such as Nb1 counts that element's sites, in the structure's order.", "Moments that are too large can reverse the polarisation's sign, as they do in iron.", "In our tests, without rVV10, r²SCAN made most magnetic metals' net moments too large, a few by over half. A weak moment can be several times too large, and even a large one may not be real.", "Without a U, r²SCAN+rVV10 can turn an insulating sulfide or selenide with moments into a metal, as r²SCAN did GaV₄S₈ in our tests, though most such metals had no gap in HSE06 either."], "caution": "Some of these results are doubtful; see the notes after them.", "values": {"magnetic_order": "ferrimagnetic", "kind_of_order_is_decided_in_this_method": true, "net_moment_μB_per_formula_unit": 2.59, "magnetisation_T": 0.11, "site_moments_μB": {"Mn": [3.21, -3.17], "Nb1": 0.55, "Nb2": 0.51, "Se2": [0.06, -0.06]}, "spin_polarisation_at_fermi_level_percent": -70, "list_of_orders": [{"order": "the ground state's order (spins opposed in 2/3 of the Mn–Mn pairs at 3.48 Å, 1/3 at 6.02 Å, half of the Mn–Nb2 pairs at 6.17 Å and none of the Nb1–Nb2 pairs at 6.76 Å)", "energy_meV_per_magnetic_atom": -23}, {"order": "spins opposed in 2/3 of the Mn–Mn pairs at 3.48 Å, 2/3 at 6.02 Å, half of the Mn–Nb2 pairs at 6.17 Å and none of the Nb1–Nb2 pairs at 6.76 Å", "energy_meV_per_magnetic_atom": -21}, {"order": "spins opposed in 2/3 of the Mn–Mn pairs at 3.48 Å and 2/3 at 6.02 Å (0.6 μB on only 1/3 of the Nb)", "energy_meV_per_magnetic_atom": -8.8}, {"order": "parallel spins", "energy_meV_per_magnetic_atom": 0}, {"order": "Mn opposed to Nb (spins opposed in none of the Mn–Mn pairs at 3.48 Å, none at 6.02 Å, all of the Mn–Nb2 pairs at 6.17 Å and none of the Nb1–Nb2 pairs at 6.76 Å)", "energy_meV_per_magnetic_atom": 5.6}]}, "structure": {"cell": {"a": 3.477, "c": 25.189}, "sites": [["Mn", "1a", 0, 0, 0], ["Nb", "1d", "1/3", "2/3", 0.5], ["Nb", "2g", 0, 0, 0.2435], ["Se", "2g", 0, 0, 0.4338], ["Se", "2h", "1/3", "2/3", 0.058], ["Se", "2i", "2/3", "1/3", 0.1776], ["Se", "2i", "2/3", "1/3", 0.3098]], "relaxed_in": "r²SCAN+rVV10", "starting_structure": "a calculated one, made by putting other elements into a structure from the Materials Project or the Crystallography Open Database and relaxing it with the learned potential PET-OMat"}, "ground_state": {"method": "r²SCAN+rVV10", "program": "dft", "energy_above_hull_meV_per_atom": 32}, "notes_on_the_results": {"notes": ["By their coarse meshes of k-points, the list's energies can be several meV off.", "The polarisation is averaged over about 0.1 eV, and is negative since it favours the minority spin.", "Spins are opposed in 2/3 of the Mn–Mn pairs at 3.48 Å and in none of the Nb1–Nb1 pairs at 3.48 Å.", "This is the lowest state found from 14 collinear starts. The list's distances and energies, per Mn or Nb atom, are from rougher runs with fewer k-points, on the structure relaxed from parallel spins. With the two compared states relaxed and with the full k-points, this state lies 28 meV per Mn or Nb atom below parallel spins. The list leaves out further states, from +1.0 up.", "In its magnetic order, a distortion shifts atoms by up to 0.04 Å, which is averaged out in the structure that is given."]}}